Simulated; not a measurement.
{"formula": "Ce3Zn22", "space_group": "I4_1/amd", "property": "a calculation that gave no result", "of": {"calculation": "the analysis of the shells"}, "method": {"name": "the analysis of the shells, for the crystal as relaxed in r²SCAN", "program": "dft"}, "notes": ["The remaining notes are on the crystal's structure and ground state.", "r²SCAN leaves the 4f electron of trivalent Ce at the Fermi level, which can make an insulator a metal. A partly filled 4f shell has several states in r²SCAN, and a calculation can end in one that is up to 0.1 eV per atom above the lowest.", "r²SCAN can give a metal moments that are too large, or that the real one lacks, and can choose the wrong order."], "structure": {"origin_choice": 2, "cell": {"a": 8.792, "c": 21.094}, "sites": [["Ce", "4a", 0, 0.75, 0.125], ["Ce", "8e", 0, 0.25, 0.2528], ["Zn", "8c", 0, 0, 0], ["Zn", "16h", 0, 0.0249, 0.377], ["Zn", "16h", 0, 0.0989, 0.7362], ["Zn", "16h", 0, 0.1035, 0.116], ["Zn", "32i", 0.2321, 0.007, 0.1888]], "relaxed_in": "r²SCAN", "starting_structure": "a calculated one from the Materials Project"}, "ground_state": {"method": "r²SCAN", "program": "dft", "energy_above_hull_meV_per_atom": 0, "magnetic_order": "antiferromagnetic"}, "notes_on_the_results": {"notes": ["The DFT code has no result, since this run didn't finish."]}, "run_times": {"this_calculation": ["r²SCAN single point with density of states, with its SCF unconverged, 2 runs (100 atoms, 48 k-points, 6×6×6 k-mesh for the density of states, spin-polarised): 69 min to 3.3 h each on 32 vCPUs (Intel Xeon).", "r²SCAN single point with density of states, out of memory (100 atoms, 48 k-points, 6×6×6 k-mesh for the density of states, spin-polarised): 4 s on 32 vCPUs (Intel Xeon).", "Together these used 142 vCPU-hours."]}}